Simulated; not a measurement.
{"formula": "Y2Fe14B", "space_group": "P4_2/mnm", "property": "relaxed structure and ground state", "method": {"name": "LDA", "program": "dft", "in_general": "The crystal is relaxed with density functional theory in a plane-wave PAW code, using LDA, the local density approximation, with spin. DFT starts from a learned potential's guess (PET-MAD or PET-OMat) where that lies near the starting structure, and from the starting structure too where the guess goes far. A few collinear magnetic orders are tried wherever a moment survives, and the relaxation keeps the starting symmetry unless such an order lowers it. All this is at 0 K, for perfectly ordered crystals, without zero-point energy, spin–orbit coupling, a Hubbard U or long-range dispersion forces.", "caveats": ["Its PAW files were made for PBE, and in tests two programs' LDA formation energies typically differed by 0.01 eV per atom, and by 0.02 in oxides."]}, "values": {"volume_Å3_per_atom": 11.46, "density_g_per_cm3": 8.27, "formation_energy_eV_per_atom": -0.043, "band_gap_eV": 0.0, "magnetic_order": "antiferromagnetic", "net_spin_moment_μB_per_formula_unit": 0.0, "largest_atomic_spin_moment_μB": 1.61}, "structure": {"cell": {"a": 8.248, "c": 11.453}, "sites": [["Y", "4f", 0.1443, 0.1443, 0], ["Y", "4g", 0.276, 0.724, 0], ["Fe", "4c", 0, 0.5, 0], ["Fe", "4e", 0, 0, 0.3772], ["Fe", "8j", 0.182, 0.182, 0.2549], ["Fe", "8j", 0.4005, 0.4005, 0.2961], ["Fe", "16k", 0.0347, 0.6399, 0.1791], ["Fe", "16k", 0.0706, 0.7244, 0.368], ["B", "4f", 0.3757, 0.3757, 0]], "relaxed_in": "LDA", "starting_structure": "a measured one from the Crystallography Open Database", "before_relaxation": {"space_group": "P4_2/mnm", "cell": {"a": 8.758, "c": 12.005}, "sites": [["Y", "4f", 0.143, 0.143, 0], ["Y", "4g", 0.27, 0.73, 0], ["Fe", "4c", 0, 0.5, 0], ["Fe", "4e", 0, 0, 0.385], ["Fe", "8j", 0.182, 0.182, 0.254], ["Fe", "8j", 0.402, 0.402, 0.295], ["Fe", "16k", 0.037, 0.64, 0.176], ["Fe", "16k", 0.067, 0.724, 0.372], ["B", "4f", 0.377, 0.377, 0]]}}, "measured": ["Measured at an unlisted temperature: a = 8.758 Å and c = 12.005 Å (Journal of the Less Common Metals, 1987; COD 1008997). The relaxed volume is 15.4% smaller. In the measured cell, the relaxed fractional coordinates put every atom within 0.10 Å of its measured place."], "notes_on_the_results": {"notes": ["Relaxed Y₂Fe₁₄B: space group P4_2/mnm, 68 atoms in the primitive cell, 11.46 Å³ per atom, 8.27 g/cm³", "Neighbours: Y1 has 1 B at 2.70 Å, 16 Fe at 2.87 to 3.17 Å and 3 Y (1 at 3.37 and 2 at 3.63 Å). Y2 has 16 Fe at 2.85 to 3.11 Å, 2 B at 2.99 Å and 2 Y at 3.63 Å. Fe1 has 8 Fe (4 at 2.37 and 4 at 2.46 Å) and 4 Y (2 at 2.93 and 2 at 3.17 Å). Fe2 has 2 B at 2.02 Å (92° apart), 9 Fe at 2.30 to 2.81 Å and 2 Y at 2.97 Å. Fe3 has 12 Fe at 2.47 to 2.59 Å and 2 Y at 2.85 and 2.95 Å. Fe4 has 9 Fe at 2.23 to 2.59 Å and 3 Y (2 at 3.10 and 1 at 3.11 Å). Fe5 has 10 Fe at 2.23 to 2.48 Å and 2 Y at 2.94 and 3.09 Å [icosahedron]. Fe6 has 1 B at 2.01 Å, 9 Fe at 2.28 to 2.57 Å and 2 Y at 2.87 and 2.89 Å. B has 6 Fe (4 at 2.01 and 2 at 2.02 Å) and 3 Y (1 at 2.70 and 2 at 2.99 Å).", "Formation energy: −0.043 eV per atom, from hcp Y (space group P6_3/mmc), hcp Fe (space group P6_3/mmc; LDA puts this form 160 meV per atom lower than bcc Fe) and α-rhombohedral B (space group R-3m).", "Magnetism: undecided, since a search that included doubled cells couldn't be completed, and an order in one may lie lower. The results here are for the lowest order that was found without doubling the cell, which is antiferromagnetic, with no net moment. There too, the lowest states are too close to rank with confidence. Spins are parallel out to 2.46 Å, and opposed in all of the Fe3–Fe6 pairs at 2.50 Å and in none of the Fe2–Fe3 pairs at 2.54 Å. That leaves out the Fe atoms with smaller moments. The moments within atomic spheres, whose radii are about 0.4 of each atom's shortest bond and so grow with it, are Y2 ±0.05, Fe1 ±1.61, Fe2 ±0.79, Fe3 ±1.06, Fe4 ±0.06, Fe5 ±0.42, Fe6 ±0.63 μB.", "This is the lowest state found from 63 collinear starts (28 more did not converge). On the structure relaxed from parallel spins, rougher runs with fewer k-points give the states these energies in meV per magnetic atom, by the share of pairs that are opposed: this order (none of Fe1–Fe6 at 2.45 Å, all of Fe3–Fe6 at 2.51 Å, none of Fe2–Fe3 at 2.55 Å, none of Fe3–Fe3 at 4.24 Å and all at 4.27 Å), −2.8; half of Fe1–Fe6 at 2.45 Å, half of Fe3–Fe6 at 2.51 Å, half of Fe2–Fe3 at 2.55 Å, none of Fe3–Fe3 at 4.24 Å and all at 4.27 Å, −0.2; none of Fe1–Fe6 at 2.45 Å, all of Fe3–Fe6 at 2.51 Å, all of Fe2–Fe3 at 2.55 Å, none of Fe3–Fe3 at 4.24 Å and none at 4.27 Å, 0. With each relaxed and with the full k-points, this state lies 3.9 meV per magnetic atom below the state that parallel spins led to. Some spins of a parallel start turned over by themselves, so there is no relaxed parallel state to compare with. The list leaves out further states, from +0.1 up. The atoms that count as magnetic here are 4/7 of the Fe.", "Band gap (LDA): none, so it is a metal. The density of states at the Fermi level, averaged over about 0.1 eV, is 1.23 per eV per atom."]}, "run_times": {"this_calculation": ["The learned potential PET-OMat, first guess at the structure, which DFT may not use (68 atoms): 11 s on 4 vCPUs (AMD EPYC).", "LDA single point, 13 runs (68 atoms): from 37 s (75 k-points, light settings) to 5.4 min (108 k-points, spin-polarised) on 16 vCPUs, summing to 24 min.", "LDA relaxation, with its SCF unconverged (68 atoms, 54 k-points, spin-polarised, 3 steps): 43 min on 16 vCPUs (Intel Xeon).", "LDA relaxation (68 atoms, 54 k-points, spin-polarised, 12 steps): 2.7 h on 32 vCPUs (AMD EPYC).", "LDA relaxation, 3 runs (68 atoms, spin-polarised): from 81 min (54 k-points, 11 steps) to 12 h (64 k-points, 11 steps) on 16 vCPUs, summing to 15 h.", "LDA single point, 19 runs (68 atoms, spin-polarised, light settings): from 9.7 min to 66 min (both of those: 75 k-points) on 32 vCPUs, summing to 9.5 h.", "LDA single point, 38 runs (68 atoms, spin-polarised, light settings): from 3.4 min (36 k-points) to 9.9 h (75 k-points) on 16 vCPUs, summing to 69 h.", "LDA single point, with its SCF unconverged, 79 runs (68 atoms, spin-polarised, light settings): from 7.4 min to 18 h (both of those: 75 k-points) on 16 vCPUs, summing to 278 h.", "LDA single point, with its SCF unconverged, 2 runs (136 atoms, 32 k-points, spin-polarised, light settings): 49 min to 1.8 h each on 32 vCPUs (AMD EPYC).", "LDA single point, out of memory, 13 runs (spin-polarised, light settings): from 1 s (136 atoms, 32 k-points) to 2 s (68 atoms, 75 k-points) on 16 vCPUs (AMD EPYC), summing to 18 s.", "LDA single point, out of memory, 26 runs (68 atoms, 75 k-points, spin-polarised, light settings): 1 to 6 s each on 32 vCPUs (AMD EPYC), summing to 48 s.", "LDA relaxation, 2 runs (68 atoms, spin-polarised): 4.4 min (64 k-points, 6 steps) and 5.5 min (54 k-points, 8 steps) on 16 vCPUs (AMD EPYC).", "LDA single point with band energies (68 atoms, 108 k-points, bands at 55 k-points, spin-polarised): 3.5 min on 16 vCPUs (AMD EPYC).", "Together these used 6292 vCPU-hours."]}}